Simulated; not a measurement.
{"formula": "SrRu3O12", "space_group": "R3c", "property": "Mössbauer parameters", "of": {"nucleus": "99Ru"}, "method": {"name": "r²SCAN", "program": "dft", "known_error": "In our tests its isomer shifts missed 11 measured ones by 0.06 mm/s on average, of a range of 1.9."}, "notes": ["The parameters are for atoms at rest. Velocities are for the γ ray of 89.4 keV. The coupling is eQVzz, for the excited level's tabulated quadrupole moment Q of +231 mb (Stone, IAEA, INDC(NDS)-0833, 2021).", "The hyperfine field rests on the calculated magnetic order, leaves out its orbital and dipolar parts, which can be as large, and isn't given as a value. In our tests on two oxides, with parallel spins, it was 0.9 and 2.9 times the measured one.", "The isomer shift is against Ru metal, from the density at the nucleus by a straight line that is fitted to the measured shifts of 11 sites. Four of those are complex ions, which we calculated in salts of our own choice. We haven't compared this nucleus's calculated couplings with measured ones.", "The gradients are those of the magnetic state, whose order, uneven filling of the orbitals or slight distortion can give a site a gradient or an asymmetry that the structure's symmetry forbids.", "The gradient at Ru depends on how its open d shell is filled, which spin–orbit coupling, left out here, can change. In our tests on four salts of Fe with nearly degenerate d orbitals, the splittings were mostly 1.6 to 3 times too large.", "The remaining notes are on the crystal's structure and ground state.", "Without a U, r²SCAN can turn an insulating oxide or halide with moments into a metal.", "r²SCAN can give a metal moments that are too large, or that the real one lacks, and can choose the wrong order."], "caution": "The crystal's structure or ground state is in some doubt; see the notes after the results.", "structure": {"cell": {"a": 8.785, "c": 28.5}, "sites": [["Sr", "6a", 0, 0, 0], ["Ru", "18b", 0.0139, 0.3632, 0.2738], ["O", "18b", 0.0176, 0.4733, 0.3241], ["O", "18b", 0.0773, 0.2325, 0.5619], ["O", "18b", 0.0867, 0.5354, 0.9501], ["O", "18b", 0.0962, 0.5402, 0.5977]], "relaxed_in": "r²SCAN", "starting_structure": "a calculated one from the Alexandria database"}, "values": {"sites": {"Ru": {"isomer_shift_mm_per_s": 0.86, "quadrupole_coupling_mm_per_s": -0.77, "Vzz_1e21_V_per_m2": -9.9, "asymmetry": 0.46, "Vzz_axis": "at 62° to its shortest bond (to O)", "contact_hyperfine_field_T": null}}}, "ground_state": {"method": "r²SCAN", "program": "dft", "energy_above_hull_meV_per_atom": 127, "magnetic_order": "ferromagnetic", "kind_of_order_is_decided_in_this_method": false}, "notes_on_the_results": {"notes": ["At Ru the calculation gives a contact hyperfine field of −11.5 T, counted as positive along the crystal's net spin moment.", "By Löwdin's projections, Ru's d orbitals hold 5.84 electrons, and dxy + dx²−y² − (dxz + dyz)/2 − dz² is −0.18, with z along the axis of Vzz. These counts move charge from anions to cations, so they compare only between sites with like neighbours, and to about 0.03 electron. A positive imbalance makes Vzz more positive, but uneven p orbitals, which aren't counted, often outweigh it.", "The remaining notes are on the crystal's structure and ground state.", "The magnetic order is undecided, since the lowest states are too close to rank with confidence.", "The ground state's Fermi level lies about 0.2 eV above a gap of about 2.5 eV, with 4 electrons between them for every 32 atoms."]}, "run_times": {"this_property": ["r²SCAN single point with electric field gradients, 2 runs (32 atoms, spin-polarised): 59 s (108 k-points) and 96 s (196 k-points) on 16 vCPUs (AMD EPYC).", "r²SCAN single point (32 atoms, 196 k-points, spin-polarised): 2.0 min on 16 vCPUs (AMD EPYC).", "Together these used 74 vCPU-minutes."]}}